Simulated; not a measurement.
{"formula": "InAlP2", "space_group": "I-42d", "property": "band gap under pressure", "method": {"name": "r²SCAN, from cells of slightly less and more volume with the shape and atoms relaxed, at 0 K", "program": "dft", "known_error": "In our tests of r²SCAN on nine mostly stiff crystals without moments, the gap's dE/d ln V was on average 1.0 eV from the measured one and its dE/dP 7 meV per GPa, though a soft crystal's error per GPa can be many times that."}, "notes": ["The remaining notes are on the crystal's structure and ground state.", "The gap in r²SCAN is typically 20 to 30% too narrow, by our tests."], "values": {"gap_slope_with_pressure_meV_per_GPa": -19.0, "gap_slope_with_log_volume_eV": 1.5, "least_direct_gap_slope_with_log_volume_eV": 1.5, "hydrostatic_bulk_modulus_GPa": 79.3}, "structure": {"cell": {"a": 5.691, "c": 11.327}, "sites": [["In", "4a", 0, 0, 0], ["Al", "4b", 0, 0, 0.5], ["P", "8d", 0.2773, 0.25, 0.125]], "relaxed_in": "r²SCAN", "starting_structure": "a calculated one from the Alexandria database"}, "ground_state": {"method": "r²SCAN", "program": "dft", "energy_above_hull_meV_per_atom": 0, "band_gap_eV": 2.0, "magnetic_order": "none"}, "notes_on_the_results": {"notes": ["With 2% less and more volume (steps of 0.02 in ln V), and the shape and atoms relaxed, the pressure changes by +1.65 and −1.52 GPa, which is a bulk modulus of 79.3 GPa. Each 1% of volume changes a by 0.34% and c by 0.33%.", "The r²SCAN gap changes by −31 meV when squeezed and by +29 meV when stretched, so dE/d ln V is 1.50 eV and dE/dP is −19.0 meV per GPa.", "The gap stays direct, so the least direct gap has nearly the same slope."]}, "run_times": {"this_property": ["r²SCAN relaxation in a fixed cell, 5 runs (8 atoms, 200 k-points): from 7 s (1 step) to 28 s (2 steps) on 4 vCPUs, summing to 57 s.", "r²SCAN single point with band energies, 3 runs (8 atoms, 75 k-points, bands at 37 k-points): 5 to 6 s each on 4 vCPUs (AMD EPYC), summing to 16 s.", "Together these used 4.9 vCPU-minutes."]}}